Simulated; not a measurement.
{"formula": "MoFeRh14", "space_group": "P4/mmm", "property": "electric field gradients and quadrupole couplings", "method": {"name": "r²SCAN", "program": "dft", "known_error": "In our tests on 74 crystals, none a known magnet or with a U, 83 quadrupole couplings lay typically 10% from the measured ones, but small ones can be far off, and in four salts with nearly degenerate d orbitals Fe's Mössbauer splittings were mostly 1.6 to 3 times too large."}, "notes": ["The gradients are for atoms at rest. Vzz is the tensor's principal value of largest size. A coupling is the size of eQVzz/h, for the isotope's tabulated quadrupole moment Q (Stone, IAEA, INDC(NDS)-0833, 2021). A site's number counts its element's sites in the structure's order.", "The gradients are those of the magnetic state, whose order, uneven filling of the orbitals or slight distortion can give a site a gradient or an asymmetry that the structure's symmetry forbids. Where it makes a site's atoms differ, the largest is given. An NQR line leaves out the hyperfine field of that order, which would split it.", "The remaining notes are on the crystal's structure and ground state.", "r²SCAN puts the magnetic metals Cr, Fe and Co too low in energy beside many of their compounds, so one that has been made can seem unstable, most of all where that element is among its competing phases.", "r²SCAN can give a metal moments that are too large, or that the real one lacks, and can choose the wrong order."], "caution": "Some of these results are doubtful; see the notes after them.", "values": {"sites": {"Mo": {"Vzz_1e21_V_per_m2": -1.3, "asymmetry": 0.0, "Vzz_axis": "along c", "isotope": "95Mo", "quadrupole_coupling_size_MHz": 0.693, "highest_NQR_line_MHz": 0.208}, "Fe": {"Vzz_1e21_V_per_m2": -0.66, "asymmetry": 0.0}, "Rh1": {"Vzz_1e21_V_per_m2": null}, "Rh2": {"Vzz_1e21_V_per_m2": null}, "Rh3": {"Vzz_1e21_V_per_m2": null}, "Rh4": {"Vzz_1e21_V_per_m2": 4.28, "asymmetry": 0.26}, "Rh5": {"Vzz_1e21_V_per_m2": 1.18, "asymmetry": 0.17}}}, "structure": {"cell": {"a": 5.383, "c": 7.589}, "sites": [["Mo", "1a", 0, 0, 0], ["Fe", "1c", 0.5, 0.5, 0], ["Rh", "1b", 0, 0, 0.5], ["Rh", "1d", 0.5, 0.5, 0.5], ["Rh", "2e", 0, 0.5, 0.5], ["Rh", "2f", 0, 0.5, 0], ["Rh", "8r", 0.25, 0.25, 0.2474]], "relaxed_in": "r²SCAN", "starting_structure": "a calculated one from the Alexandria database"}, "ground_state": {"method": "r²SCAN", "program": "dft", "energy_above_hull_meV_per_atom": 28, "magnetic_order": "antiferromagnetic"}, "notes_on_the_results": {"notes": ["In 10²¹ V/m², Vzz comes out as +0.18 (asymmetry 0.00) at Rh1, −0.3 (asymmetry 0.00) at Rh2 and +0.21 (asymmetry 0.80) at Rh3. That isn't given as a value, since it changes much with the k-points.", "By Löwdin's projections, Mo's d orbitals hold 5.09 electrons, and dxy + dx²−y² − (dxz + dyz)/2 − dz² is −0.02, with z along the axis of Vzz. These counts move charge from anions to cations, so they compare only between sites with like neighbours, and to about 0.03 electron. A positive imbalance makes Vzz more positive, but uneven p orbitals, which aren't counted, often outweigh it.", "At Fe, Rh4 and Rh5, a coarser mesh of k-points may change the gradient by up to a quarter, or by 0.04 × 10²¹ V/m² where it is small."]}, "run_times": {"this_property": ["r²SCAN single point with electric field gradients, 2 runs (32 atoms, spin-polarised): 94 s (250 k-points) and 1.7 min (128 k-points) on 16 vCPUs (Intel Xeon).", "r²SCAN single point (32 atoms, 360 k-points, spin-polarised): 1.7 min on 16 vCPUs (AMD EPYC).", "Together these used 80 vCPU-minutes."]}}